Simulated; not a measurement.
{"formula": "Mg4Ga2Al", "space_group": "P-1", "property": "Bader charges", "method": {"name": "r²SCAN, with Bader's analysis of the density", "program": "our DFT code", "known_error": "In our tests on over 100 crystals, our DFT code's and VASP's mean charges of an element differed by 0.01 e in the median, and by about 0.3 e at most, in perchlorates, where our DFT code's match a calculation with all the electrons."}, "notes": ["Sites are numbered by element in the order of the structure's list, and are given only where an element's atoms differ by 0.05 e or more.", "A Bader charge is not an oxidation state: in a salt it's usually smaller, and in an alloy it also counts how the atoms share the space.", "Our own script averages the atoms' charges, and gives any maximum of the density on a bond between two like atoms of a non-metal or metalloid to those atoms.", "Electrons between the atoms, as in an electride, count as an atom's unless the density has a maximum there."], "structure": {"cell": {"a": 5.763, "b": 6.662, "c": 8.59, "alpha": 86.85, "beta": 71.31, "gamma": 63.39}, "sites": [["Mg", "2i", 0.2334, 0.2641, 0.7662], ["Mg", "2i", 0.241, 0.759, 0.2581], ["Mg", "2i", 0.3153, 0.7112, 0.6385], ["Mg", "2i", 0.3243, 0.213, 0.1322], ["Ga", "1a", 0, 0, 0], ["Ga", "1g", 0, 0.5, 0.5], ["Ga", "2i", 0.2623, 0.5755, 0.9534], ["Al", "2i", 0.2612, 0.0758, 0.4556]], "relaxed_in": "r²SCAN", "starting_structure": "a calculated one from the Alexandria database"}, "values": {"mean_charges_e": {"Mg": 1.39, "Ga": -1.98, "Al": -1.6}, "charges_of_unlike_sites_e": {"Mg1": 1.47, "Mg2": 1.46, "Mg3": 1.33, "Mg4": 1.3, "Ga1": -1.51, "Ga2": -2.4, "Ga3": -2.0}, "mean_basin_volumes_Å3": {"Mg": 8.5, "Ga": 35.4, "Al": 34.0}}, "ground_state": {"method": "r²SCAN", "program": "our DFT code", "energy_above_hull_meV_per_atom": 82, "magnetic_order": "none"}, "run_times": {"this_property": ["Our DFT code, r²SCAN single point with Bader charges (14 atoms, 360 k-points): 23 s on 16 vCPUs (AMD EPYC)."]}}